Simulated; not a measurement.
{"formula": "Mn2Pd9In", "space_group": "P4/mmm", "property": "relaxed structure and formation energy", "method": {"name": "r²SCAN", "program": "dft", "known_error": "On magnetic metals in our tests, it missed measured formation enthalpies by 0.08 eV per atom and volumes by 2% on average. Its competing phases and elements may have used any of our builds. Put on one zero, their energies agreed within 0.13 meV per atom in nine of ten, but about one magnetic run in fifty ended in another state."}, "notes": ["A learned potential took the relaxation's first steps, and DFT finished it. No distortion of lower symmetry was looked for, except any that an order of spins or orbitals brings, so the crystal may be unstable against one.", "The hull is built from a list of measured and predicted phases of these elements, in the same method. Most of those were relaxed by a learned potential and then loosely by DFT, which in a few left the potential's cell as it was.", "In our tests the cohesive energies of 22 transition metals missed by 0.4 eV per atom on average, and a compound carries its elements' errors in proportion.", "The states at the Fermi level are averaged over about 0.1 eV.", "A label such as Pd1 counts that element's sites, in the structure's order.", "The formation energy is relative to antiferromagnetic δ-Mn (lower in r²SCAN than its usual form), fcc Pd (ferromagnetic in r²SCAN, unlike the real metal; the moments lower that metal by about 10 meV per Pd atom) and tetragonal In.", "Our list of phases has no other structure of this formula, so none was compared.", "r²SCAN can give a metal moments that are too large, or that the real one lacks, and can choose the wrong order."], "caution": "Some of these results are doubtful; see the notes after them.", "values": {"formation_energy_eV_per_atom": -0.398, "energy_above_hull_meV_per_atom": 13, "cohesive_energy_eV_per_atom": 4.21, "band_gap_eV": 0.0, "states_at_fermi_level_per_eV_per_atom": 0.73, "unenhanced_sommerfeld_coefficient_mJ_per_K2_per_mol_of_atoms": 1.72, "density_g_per_cm3": 10.76, "volume_Å3_per_atom": 15.21, "magnetic_order": "ferromagnetic", "kind_of_order_is_decided_in_this_method": false, "net_moment_μB_per_formula_unit": 9.91, "dimensions_of_bonding": 3, "is_polar": false, "nearest_neighbours_Å": {"Mn–Pd": 2.75, "Pd–Pd": 2.75, "Pd–In": 2.78}, "neighbours": {"Mn": "12 Pd (4 at 2.75, 4 at 2.76 and 4 at 2.78 Å) [cuboctahedron]", "Pd1": "4 In at 2.78 Å and 8 Pd at 2.84 Å [cuboctahedron]", "Pd2": "8 Pd (4 at 2.75 and 4 at 2.78 Å) and 4 Mn at 2.76 Å [cuboctahedron]", "Pd3": "8 Pd (4 at 2.75 and 4 at 2.76 Å) and 4 Mn at 2.78 Å [cuboctahedron]", "Pd4": "2 Mn at 2.75 Å, 8 Pd (2 at 2.76, 4 at 2.78 and 2 at 2.84 Å) and 2 In at 2.84 Å [cuboctahedron]", "In": "12 Pd (4 at 2.78 and 8 at 2.84 Å) [cuboctahedron]"}, "shortest_distances_of_other_pairs_Å": {"Mn–Mn": 3.87, "In–In": 3.93, "Mn–In": 3.96}, "lowest_mixture_of_other_formulas": [{"formula": "MnPd3", "space_group": "I4/mmm", "share_of_atoms": 0.667, "formation_energy_eV_per_atom": -0.364, "structure_is_from": "the Materials Project"}, {"formula": "Pd3In", "space_group": "I4/mmm", "share_of_atoms": 0.333, "formation_energy_eV_per_atom": -0.503, "structure_is_from": "the Materials Project"}], "energy_above_that_mixture_meV_per_atom": 13}, "structure": {"cell": {"a": 3.934, "c": 11.795}, "sites": [["Mn", "2g", 0, 0, 0.3357], ["Pd", "1c", 0.5, 0.5, 0], ["Pd", "2e", 0, 0.5, 0.5], ["Pd", "2h", 0.5, 0.5, 0.3371], ["Pd", "4i", 0, 0.5, 0.1733], ["In", "1a", 0, 0, 0]], "relaxed_in": "r²SCAN", "before_relaxation": {"source": "a calculated one from the Alexandria database", "space_group": "P4/mmm", "cell": {"a": 3.961, "c": 11.876}, "sites": [["Mn", "2g", 0, 0, 0.3357], ["Pd", "1c", 0.5, 0.5, 0], ["Pd", "2e", 0, 0.5, 0.5], ["Pd", "2h", 0.5, 0.5, 0.3373], ["Pd", "4i", 0, 0.5, 0.1743], ["In", "1a", 0, 0, 0]]}}, "notes_on_the_results": {"notes": ["The relaxed crystal is itself among the listed phases, one from Alexandria.", "The magnetic order is undecided, since the lowest states are too close to rank with confidence."]}, "run_times": {"relaxation_and_ground_state": ["The learned potential PET-OMat, first guess at the structure, which DFT may not use (12 atoms): 6 s on 4 vCPUs (Intel Xeon).", "r²SCAN single point, 3 runs (12 atoms, spin-polarised): from 16 s (50 k-points) to 32 s (256 k-points, light settings) on 4 vCPUs (AMD EPYC), summing to 74 s.", "r²SCAN single point, 14 runs (spin-polarised): from 11 s (12 atoms, 486 k-points) to 82 s (48 atoms, 64 k-points, light settings) on 16 vCPUs (AMD EPYC), summing to 6.0 min.", "r²SCAN relaxation (12 atoms, 196 k-points, spin-polarised, 5 steps): 14 s on 16 vCPUs (AMD EPYC).", "r²SCAN single point with band energies (12 atoms, 648 k-points, bands at 126 k-points, spin-polarised): 33 s on 16 vCPUs (AMD EPYC).", "Together these used 1.9 vCPU-hours."]}}